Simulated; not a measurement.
{"formula": "FeAl2Br8", "space_group": "C2/m", "property": "magnetic ground state among collinear orders", "method": {"name": "r²SCAN+U+rVV10 (U = 2.5 eV on Fe)", "program": "dft", "known_error": "On oxides and halides with a U in our tests, it told rightly whether a magnet has a net moment or is an antiferromagnet in 158 of 184, missed measured ordered moments by 0.3 μB on average, and gave an order to 10 of 11 that really have none. Its competing phases and elements may have used any of our builds. Put on one zero, their energies agreed within 0.13 meV per atom in nine of ten, but about one magnetic run in fifty ended in another state."}, "notes": ["The moments are spins alone, and a site's is that within a sphere whose radius is about 0.4 of its atom's shortest bond.", "In our tests on five chlorides and bromides, the gap in r²SCAN with a U was up to 1.5 eV too narrow."], "caution": "Some of these results are doubtful; see the notes after them.", "values": {"magnetic_order": "antiferromagnetic", "kind_of_order_is_decided_in_this_method": true, "net_moment_μB_per_formula_unit": 0.0, "site_moments_μB": {"Fe": [3.65, -3.65]}, "list_of_orders": [{"order": "the ground state's order (spins opposed in all of the Fe–Fe pairs at 6.25 Å and all at 7.74 Å)", "energy_meV_per_magnetic_atom": -0.7}, {"order": "spins opposed in all of the Fe–Fe pairs at 6.25 Å and half at 7.74 Å", "energy_meV_per_magnetic_atom": -0.5}, {"order": "spins opposed in none of the Fe–Fe pairs at 6.25 Å and all at 7.74 Å", "energy_meV_per_magnetic_atom": -0.5}, {"order": "spins opposed in none of the Fe–Fe pairs at 6.25 Å and half at 7.74 Å", "energy_meV_per_magnetic_atom": -0.3}, {"order": "parallel spins", "energy_meV_per_magnetic_atom": 0}]}, "structure": {"cell": {"a": 13.231, "b": 8.028, "c": 6.249, "beta": 93.05}, "sites": [["Fe", "2a", 0, 0, 0], ["Al", "4i", 0.1751, 0, 0.6261], ["Br", "4i", 0.1704, 0, 0.2521], ["Br", "4i", 0.3404, 0, 0.7363], ["Br", "8j", 0.0849, 0.2244, 0.7593]], "relaxed_in": "r²SCAN+U+rVV10 (U = 2.5 eV on Fe)", "starting_structure": "a calculated one from the Open Quantum Materials Database"}, "ground_state": {"method": "r²SCAN+U+rVV10", "program": "dft", "energy_above_hull_meV_per_atom": 4}, "notes_on_the_results": {"notes": ["By their coarse meshes of k-points, the list's energies can be several meV off.", "The lowest orders that were compared lie within 1 meV per magnetic atom of each other, so in this method the crystal would order only below about 10 K, if at all, unless other pairs of spins couple more strongly.", "The crystal's relaxation moved far from the starting structure.", "Spins are opposed in all of the Fe–Fe pairs at 6.25 Å and in all at 7.74 Å. With its spins parallel, the net moment is 4.00 μB per formula unit, which counts the spin outside the spheres too.", "This is the lowest state found from 11 collinear starts. The list's distances and energies, per Fe, are from rougher runs with fewer k-points, on the structure relaxed from parallel spins. With the full k-points, and relaxed only where that promised a gain, this state lies 0.7 meV per Fe below parallel spins. Relaxing this order promised next to no gain, so its structure is the one to which the parallel start relaxed. The list leaves out further states, from −0.3 up.", "The electrons with a U may settle in several states, and this is the lowest that a search found in this cell."]}}